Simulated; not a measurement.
{"formula": "Fe4Rh2GaSi", "space_group": "P-4m2", "property": "Bader charges", "method": {"name": "r²SCAN, with Bader's analysis of the density", "program": "our DFT code", "known_error": "In our tests on over 100 crystals, our DFT code's and VASP's mean charges of an element differed by 0.01 e in the median, and by about 0.3 e at most, in perchlorates, where our DFT code's match a calculation with all the electrons."}, "notes": ["Sites are numbered by element in the order of the structure's list, and are given only where an element's atoms differ by 0.05 e or more.", "A Bader charge is not an oxidation state: in a salt it's usually smaller, and in an alloy it also counts how the atoms share the space.", "Our own script averages the atoms' charges, and gives any maximum of the density on a bond between two like atoms of a non-metal or metalloid to those atoms.", "Electrons between the atoms, as in an electride, count as an atom's unless the density has a maximum there.", "The remaining notes are on the crystal's structure and ground state.", "r²SCAN puts the magnetic metals Cr, Fe and Co too low in energy beside many of their compounds, so one that has been made can seem unstable, most of all where that element is among its competing phases.", "r²SCAN can give a metal moments that are too large, or that the real one lacks, and can choose the wrong order."], "values": {"mean_charges_e": {"Fe": 0.3, "Rh": -0.91, "Ga": 0.3, "Si": 0.32}, "charges_of_unlike_sites_e": {"Fe1": 0.45, "Fe2": 0.49, "Fe3": 0.12}, "mean_basin_volumes_Å3": {"Fe": 10.8, "Rh": 16.2, "Ga": 11.7, "Si": 11.7}}, "structure": {"cell": {"a": 4.119, "c": 5.832}, "sites": [["Fe", "1a", 0, 0, 0], ["Fe", "1c", 0.5, 0.5, 0.5], ["Fe", "2g", 0, 0.5, 0.2555], ["Rh", "2g", 0, 0.5, 0.7413], ["Ga", "1b", 0.5, 0.5, 0], ["Si", "1d", 0, 0, 0.5]], "relaxed_in": "r²SCAN", "starting_structure": "a calculated one from the Open Quantum Materials Database"}, "ground_state": {"method": "r²SCAN", "program": "our DFT code", "energy_above_hull_meV_per_atom": 66, "magnetic_order": "ferromagnetic"}, "run_times": {"this_property": ["Our DFT code, r²SCAN single point with Bader charges (8 atoms, 864 k-points, spin-polarised): 2.3 min on 4 vCPUs (AMD EPYC)."]}}